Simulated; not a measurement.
{"formula": "Be2C", "space_group": "Fm-3m", "property": "relaxed structure and ground state", "method": {"name": "HSEsol", "program": "dft", "in_general": "The crystal is relaxed with density functional theory in a plane-wave PAW code, using HSEsol, a hybrid of PBEsol with a quarter of exact exchange at short range, with spin. DFT starts from a learned potential's guess (PET-MAD or PET-OMat) where that lies near the starting structure, and from the starting structure too where the guess goes far. A few collinear magnetic orders are tried wherever a moment survives, and the relaxation keeps the starting symmetry unless such an order lowers it. All this is at 0 K, for perfectly ordered crystals, without zero-point energy, spin–orbit coupling, a Hubbard U or long-range dispersion forces. Here r²SCAN relaxes each crystal first and searches its magnetic orders. HSEsol then relaxes it again on a coarser k-mesh, and its energy is corrected to the usual mesh by the change that r²SCAN shows between the two. In HSE06, where we tested it, that leaves an error of about 2 meV per atom in an insulator, and up to 20 in a metal. Where both functionals give a crystal no moments and a gap of over 0.15 eV, and r²SCAN shows that the coarser mesh displaces its structure, that is corrected in the same way.", "caveats": ["HSEsol keeps HSE06's screening length, which HSE06's authors chose partly by its agreement with 13 solids' measured band gaps, and this crystal may have been among them."]}, "structure": {"cell": {"a": 4.293}, "sites": [["Be", "8c", 0.25, 0.25, 0.25], ["C", "4a", 0, 0, 0]], "relaxed_in": "HSEsol", "starting_structure": "a measured one from the Crystallography Open Database", "before_relaxation": {"space_group": "Fm-3m", "cell": {"a": 4.33}, "sites": [["Be", "8c", 0.25, 0.25, 0.25], ["C", "4a", 0, 0, 0]]}}, "values": {"volume_Å3_per_atom": 6.59, "density_g_per_cm3": 2.52, "formation_energy_eV_per_atom": -0.311, "band_gap_eV": 1.88, "least_direct_gap_eV": 5.16, "magnetic_order": "none"}, "measured": ["Measured at an unlisted temperature: a = 4.330 Å (Wyckoff, Crystal Structures, volume 1, 1963; COD 9009053). The relaxed volume is 2.5% smaller."], "notes_on_the_results": {"notes": ["Relaxed Be₂C: space group Fm-3m, 3 atoms in the primitive cell, 6.59 Å³ per atom, 2.52 g/cm³", "Neighbours: Be has 4 C at 1.86 Å [BeC₄ tetrahedron]. C has 8 Be at 1.86 Å [CBe₈ cube]. The shortest Be–Be distance is 2.15 Å.", "Formation energy: −0.311 eV per atom, from hcp Be (space group P6_3/mmc) and graphite (space group P6_3/mmc).", "Magnetism: no moments.", "r²SCAN had relaxed the crystal to 6.72 Å³ per atom.", "Band gap (HSEsol): 1.88 eV, indirect, from Γ to X. The least direct gap is 5.16 eV, at Γ. On this structure r²SCAN's gap is 1.54 eV, and its least direct gap is 4.69 eV."]}, "run_times": {"this_calculation": ["r²SCAN single point, 4 runs (3 atoms): from 1 s (432 k-points, spin-polarised) to 1 s (6×6×6 k-mesh) on 4 vCPUs (AMD EPYC), summing to 4 s.", "r²SCAN relaxation (3 atoms, 432 k-points, 4 steps): 2 s on 4 vCPUs (AMD EPYC).", "HSEsol relaxation (3 atoms, 6×6×6 k-mesh, 4 steps): 10 s on 16 vCPUs (AMD EPYC).", "r²SCAN single point with band energies, 4 runs (3 atoms, 432 k-points): from 1 s (bands at 108 k-points) to 1 s (bands at 11 k-points) on 4 vCPUs, summing to 4 s.", "HSEsol single point with band energies (3 atoms, 432 k-points, bands at 1 k-point): 2 s on 16 vCPUs (AMD EPYC).", "Together these used 3.9 vCPU-minutes."]}}